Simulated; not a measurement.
{"series": "Responses to fields and strains: Al0.75Sc0.25N with 3n Be on cation sites and n anion vacancies, in a cell of 48 formula units, stress-free", "what_changes": "the number n", "about": "These values are gathered from the members' own records, and the series may have further members that aren't given here. A pair of members is compared in the methods that have both. The methods disagree on it if two put it in opposite orders, each by more than any stated margin, and it's otherwise too close to tell if one is within that margin. Signs are counted likewise. A percentage is null where the mean size is within the margin. Agreement between methods doesn't show that they're right.", "quantities": [{"quantity": "the wurtzite phase's static permittivity along c", "methods_and_checks": ["DFT, for one domain at 0 K, from structures that the learned potential PET-MAD proposed. Each functional has its own relaxations. Against measurements, the static permittivity of stress-free cells in r²SCAN+rVV10 had errors of −35 to +15% (9 values) in AlN and its alloys."], "members": [{"member": "n = 0 (Al36Sc12N48)", "r²SCAN+rVV10": 11.97, "r²SCAN": 11.98, "PBEsol": 12.8, "LDA": 12.58, "HSE06": 11.86}, {"member": "n = 1 (Al33Sc12Be3N47)", "r²SCAN+rVV10": 11.77, "r²SCAN": 11.77, "PBEsol": 12.57, "LDA": 12.35, "HSE06": 11.61}, {"member": "n = 2 (Al30Sc12Be6N46)", "r²SCAN+rVV10": 15.23, "PBEsol": 14.63, "LDA": 14.38, "HSE06": 21.43}, {"member": "n = 3 (Al27Sc12Be9N45)", "r²SCAN+rVV10": 14.22, "r²SCAN": 14.26, "PBEsol": 15.28, "LDA": 15.02, "HSE06": 13.97}], "agreement": {"margin": 0.05, "all methods": {"on_each_member's_sign": {"agree": 4, "disagree": 0}, "on_each_pair's_order": {"agree": 5, "disagree": 1}}, "PBEsol against r²SCAN+rVV10": {"on_each_member's_sign": {"agree": 4, "disagree": 0}, "on_each_pair's_order": {"agree": 5, "disagree": 1}, "mean_difference": 0.522, "mean_absolute_difference_as_percent_of_the_mean_size": 6.2, "mean_absolute_difference_in_changes_between_members_as_percent_of_their_mean_size": 39.7}, "LDA against r²SCAN+rVV10": {"on_each_member's_sign": {"agree": 4, "disagree": 0}, "on_each_pair's_order": {"agree": 5, "disagree": 1}, "mean_difference": 0.285, "mean_absolute_difference_as_percent_of_the_mean_size": 5.3, "mean_absolute_difference_in_changes_between_members_as_percent_of_their_mean_size": 39.4}, "HSE06 against r²SCAN+rVV10": {"on_each_member's_sign": {"agree": 4, "disagree": 0}, "on_each_pair's_order": {"agree": 6, "disagree": 0}, "mean_difference": 1.42, "mean_absolute_difference_as_percent_of_the_mean_size": 12.6, "mean_absolute_difference_in_changes_between_members_as_percent_of_their_mean_size": 153.6}, "r²SCAN against r²SCAN+rVV10": {"on_each_member's_sign": {"agree": 3, "disagree": 0}, "on_each_pair's_order": {"agree": 3, "disagree": 0}, "mean_difference": 0.0167, "mean_absolute_difference_as_percent_of_the_mean_size": 0.1, "mean_absolute_difference_in_changes_between_members_as_percent_of_their_mean_size": 1.6}}}, {"quantity": "the wurtzite phase's e33, in C/m²", "methods_and_checks": ["DFT, for one domain at 0 K, from structures that the learned potential PET-MAD proposed. Each functional has its own relaxations. Against measurements, the constants e of stress-free cells in r²SCAN+rVV10 had errors of −13 to +24% (14 values) in AlN and its alloys."], "members": [{"member": "n = 0 (Al36Sc12N48)", "r²SCAN+rVV10": 2.25, "r²SCAN": 2.17, "PBEsol": 2.36, "LDA": 2.49, "HSE06": 2.27}, {"member": "n = 1 (Al33Sc12Be3N47)", "r²SCAN+rVV10": 2.1, "r²SCAN": 2.02, "PBEsol": 2.19, "LDA": 2.3, "HSE06": 2.11}, {"member": "n = 2 (Al30Sc12Be6N46)", "r²SCAN+rVV10": 1.83, "PBEsol": 2.41, "LDA": 2.58, "HSE06": -0.2}, {"member": "n = 3 (Al27Sc12Be9N45)", "r²SCAN+rVV10": 2.55, "r²SCAN": 2.51, "PBEsol": 2.71, "LDA": 2.81, "HSE06": 2.56}], "agreement": {"margin": 0.015, "all methods": {"on_each_member's_sign": {"agree": 3, "disagree": 1}, "on_each_pair's_order": {"agree": 4, "disagree": 2}}, "PBEsol against r²SCAN+rVV10": {"on_each_member's_sign": {"agree": 4, "disagree": 0}, "on_each_pair's_order": {"agree": 4, "disagree": 2}, "mean_difference": 0.235, "mean_absolute_difference_as_percent_of_the_mean_size": 10.8, "mean_absolute_difference_in_changes_between_members_as_percent_of_their_mean_size": 65.8}, "LDA against r²SCAN+rVV10": {"on_each_member's_sign": {"agree": 4, "disagree": 0}, "on_each_pair's_order": {"agree": 4, "disagree": 2}, "mean_difference": 0.363, "mean_absolute_difference_as_percent_of_the_mean_size": 16.6, "mean_absolute_difference_in_changes_between_members_as_percent_of_their_mean_size": 72.3}, "HSE06 against r²SCAN+rVV10": {"on_each_member's_sign": {"agree": 3, "disagree": 1}, "on_each_pair's_order": {"agree": 6, "disagree": 0}, "mean_difference": -0.498, "mean_absolute_difference_as_percent_of_the_mean_size": 23.7, "mean_absolute_difference_in_changes_between_members_as_percent_of_their_mean_size": 266.2}, "r²SCAN against r²SCAN+rVV10": {"on_each_member's_sign": {"agree": 3, "disagree": 0}, "on_each_pair's_order": {"agree": 3, "disagree": 0}, "mean_difference": -0.0667, "mean_absolute_difference_as_percent_of_the_mean_size": 2.9, "mean_absolute_difference_in_changes_between_members_as_percent_of_their_mean_size": 8.9}}}, {"quantity": "the wurtzite phase's d33 with its plane clamped, in pm/V", "methods_and_checks": ["DFT, for one domain at 0 K, from structures that the learned potential PET-MAD proposed. Each functional has its own relaxations. Against measurements, the constants d of stress-free cells in r²SCAN+rVV10 had errors of −22 to +28% (9 values) in AlN and its alloys."], "members": [{"member": "n = 0 (Al36Sc12N48)", "r²SCAN+rVV10": 9.06, "r²SCAN": 8.66, "PBEsol": 10.55, "LDA": 10.84, "HSE06": 9.2}, {"member": "n = 1 (Al33Sc12Be3N47)", "r²SCAN+rVV10": 8.65, "r²SCAN": 8.29, "PBEsol": 9.97, "LDA": 10.16, "HSE06": 8.76}, {"member": "n = 2 (Al30Sc12Be6N46)", "r²SCAN+rVV10": 9.54, "PBEsol": 13.58, "LDA": 14.32, "HSE06": -1.68}, {"member": "n = 3 (Al27Sc12Be9N45)", "r²SCAN+rVV10": 14.27, "r²SCAN": 14.0, "PBEsol": 17.25, "LDA": 17.39, "HSE06": 14.41}], "agreement": {"margin": 0.05, "all methods": {"on_each_member's_sign": {"agree": 3, "disagree": 1}, "on_each_pair's_order": {"agree": 4, "disagree": 2}}, "PBEsol against r²SCAN+rVV10": {"on_each_member's_sign": {"agree": 4, "disagree": 0}, "on_each_pair's_order": {"agree": 6, "disagree": 0}, "mean_difference": 2.46, "mean_absolute_difference_as_percent_of_the_mean_size": 23.7, "mean_absolute_difference_in_changes_between_members_as_percent_of_their_mean_size": 55.7}, "LDA against r²SCAN+rVV10": {"on_each_member's_sign": {"agree": 4, "disagree": 0}, "on_each_pair's_order": {"agree": 6, "disagree": 0}, "mean_difference": 2.8, "mean_absolute_difference_as_percent_of_the_mean_size": 27.0, "mean_absolute_difference_in_changes_between_members_as_percent_of_their_mean_size": 64.3}, "HSE06 against r²SCAN+rVV10": {"on_each_member's_sign": {"agree": 3, "disagree": 1}, "on_each_pair's_order": {"agree": 4, "disagree": 2}, "mean_difference": -2.71, "mean_absolute_difference_as_percent_of_the_mean_size": 28.0, "mean_absolute_difference_in_changes_between_members_as_percent_of_their_mean_size": 196.7}, "r²SCAN against r²SCAN+rVV10": {"on_each_member's_sign": {"agree": 3, "disagree": 0}, "on_each_pair's_order": {"agree": 3, "disagree": 0}, "mean_difference": -0.343, "mean_absolute_difference_as_percent_of_the_mean_size": 3.2, "mean_absolute_difference_in_changes_between_members_as_percent_of_their_mean_size": 2.3}}}, {"quantity": "the wurtzite phase's thickness coupling kt², in %", "methods_and_checks": ["DFT, for one domain at 0 K, from structures that the learned potential PET-MAD proposed. Each functional has its own relaxations. Against measurements, the coupling of stress-free cells in r²SCAN+rVV10 had errors of −4 to +94% (7 values) in AlN and its alloys."], "members": [{"member": "n = 0 (Al36Sc12N48)", "r²SCAN+rVV10": 16.1, "r²SCAN": 15.0, "PBEsol": 18.0, "LDA": 19.5, "HSE06": 16.6}, {"member": "n = 1 (Al33Sc12Be3N47)", "r²SCAN+rVV10": 14.8, "r²SCAN": 13.9, "PBEsol": 16.4, "LDA": 17.6, "HSE06": 15.2}, {"member": "n = 2 (Al30Sc12Be6N46)", "r²SCAN+rVV10": 11.5, "PBEsol": 20.2, "LDA": 22.5, "HSE06": 0.2}, {"member": "n = 3 (Al27Sc12Be9N45)", "r²SCAN+rVV10": 22.5, "r²SCAN": 21.8, "PBEsol": 25.7, "LDA": 26.8, "HSE06": 23.0}], "agreement": {"margin": 0.15, "all methods": {"on_each_member's_sign": {"agree": 4, "disagree": 0}, "on_each_pair's_order": {"agree": 4, "disagree": 2}}, "PBEsol against r²SCAN+rVV10": {"on_each_member's_sign": {"agree": 4, "disagree": 0}, "on_each_pair's_order": {"agree": 4, "disagree": 2}, "mean_difference": 3.85, "mean_absolute_difference_as_percent_of_the_mean_size": 23.7, "mean_absolute_difference_in_changes_between_members_as_percent_of_their_mean_size": 65.9}, "LDA against r²SCAN+rVV10": {"on_each_member's_sign": {"agree": 4, "disagree": 0}, "on_each_pair's_order": {"agree": 4, "disagree": 2}, "mean_difference": 5.38, "mean_absolute_difference_as_percent_of_the_mean_size": 33.1, "mean_absolute_difference_in_changes_between_members_as_percent_of_their_mean_size": 74.3}, "HSE06 against r²SCAN+rVV10": {"on_each_member's_sign": {"agree": 4, "disagree": 0}, "on_each_pair's_order": {"agree": 6, "disagree": 0}, "mean_difference": -2.48, "mean_absolute_difference_as_percent_of_the_mean_size": 19.6, "mean_absolute_difference_in_changes_between_members_as_percent_of_their_mean_size": 103.5}, "r²SCAN against r²SCAN+rVV10": {"on_each_member's_sign": {"agree": 3, "disagree": 0}, "on_each_pair's_order": {"agree": 3, "disagree": 0}, "mean_difference": -0.9, "mean_absolute_difference_as_percent_of_the_mean_size": 5.1, "mean_absolute_difference_in_changes_between_members_as_percent_of_their_mean_size": 5.2}}}, {"quantity": "the wurtzite phase's C33, in GPa", "methods_and_checks": ["DFT, for one domain at 0 K, from structures that the learned potential PET-MAD proposed. Each functional has its own relaxations. Against measurements, the stiffness of stress-free cells in r²SCAN+rVV10 had errors of −16 to +14% (19 values) in AlN and its alloys."], "members": [{"member": "n = 0 (Al36Sc12N48)", "r²SCAN+rVV10": 248.0, "r²SCAN": 251.0, "PBEsol": 224.0, "LDA": 230.0, "HSE06": 246.0}, {"member": "n = 1 (Al33Sc12Be3N47)", "r²SCAN+rVV10": 242.0, "r²SCAN": 244.0, "PBEsol": 220.0, "LDA": 226.0, "HSE06": 241.0}, {"member": "n = 2 (Al30Sc12Be6N46)", "r²SCAN+rVV10": 192.0, "PBEsol": 177.0, "LDA": 180.0, "HSE06": 121.0}, {"member": "n = 3 (Al27Sc12Be9N45)", "r²SCAN+rVV10": 179.0, "r²SCAN": 180.0, "PBEsol": 157.0, "LDA": 161.0, "HSE06": 178.0}], "agreement": {"margin": 1.5, "all methods": {"on_each_member's_sign": {"agree": 4, "disagree": 0}, "on_each_pair's_order": {"agree": 5, "disagree": 1}}, "PBEsol against r²SCAN+rVV10": {"on_each_member's_sign": {"agree": 4, "disagree": 0}, "on_each_pair's_order": {"agree": 6, "disagree": 0}, "mean_difference": -20.8, "mean_absolute_difference_as_percent_of_the_mean_size": 9.6, "mean_absolute_difference_in_changes_between_members_as_percent_of_their_mean_size": 10.5}, "LDA against r²SCAN+rVV10": {"on_each_member's_sign": {"agree": 4, "disagree": 0}, "on_each_pair's_order": {"agree": 6, "disagree": 0}, "mean_difference": -16.0, "mean_absolute_difference_as_percent_of_the_mean_size": 7.4, "mean_absolute_difference_in_changes_between_members_as_percent_of_their_mean_size": 7.8}, "HSE06 against r²SCAN+rVV10": {"on_each_member's_sign": {"agree": 4, "disagree": 0}, "on_each_pair's_order": {"agree": 5, "disagree": 1}, "mean_difference": -18.8, "mean_absolute_difference_as_percent_of_the_mean_size": 8.7, "mean_absolute_difference_in_changes_between_members_as_percent_of_their_mean_size": 82.1}, "r²SCAN against r²SCAN+rVV10": {"on_each_member's_sign": {"agree": 3, "disagree": 0}, "on_each_pair's_order": {"agree": 3, "disagree": 0}, "mean_difference": 2.0, "mean_absolute_difference_as_percent_of_the_mean_size": 0.9, "mean_absolute_difference_in_changes_between_members_as_percent_of_their_mean_size": 2.9}}}]}